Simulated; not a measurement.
{"material": "amorphous Sb₃₀Si₁₅Se₅₅", "nominal_atomic_percent": {"Sb": 30.0, "Se": 55.0, "Si": 15.0}, "how_its_cells_were_made": "A learned potential (a NEP) cooled 6 melts of about 100 atoms (starting temperature 1200 K) at 0.7 K/ps, under 0.3 GPa, and another, PET-MAD, annealed them. VASP, in r²SCAN+rVV10 without spin, then relaxed each glass's atoms and volume at 0 K. The melts were cooled under a load, which was chosen to bring six trial glasses near their measured densities. So fast a quench leaves more disorder than a real glass has, and the composition may really crystallise or unmix.", "cell": "Number 6 of 6. One cell's values scatter about the glass's.", "atoms_in_the_cell": {"Sb": 30, "Se": 55, "Si": 15}, "structure": {"method": "A learned potential's quench, last relaxed in r²SCAN+rVV10 by our DFT code.", "cubic_cell_side_angstrom": 14.677, "positions_angstrom": {"Sb": [[12.36, 9.06, 5.25], [6.62, 0.84, 6.17], [12.29, 6.45, 2.34], [3.1, 6.13, 14.29], [5.76, 13.4, 7.93], [12.24, 0.03, 3.93], [4.42, 1.97, 7.76], [3.53, 11.34, 10.3], [4.75, 14.47, 4.24], [0.21, 5.6, 1.28], [2.59, 8.54, 4.46], [14.16, 11.78, 9.64], [7.16, 7.65, 3.63], [13.99, 2.87, 1.22], [4.64, 2.63, 3.89], [3.95, 10.47, 0.49], [13.31, 2.74, 4.01], [11.39, 3.68, 2.17], [9.32, 10.75, 13.32], [4.03, 5.87, 6.52], [1.49, 5.05, 3.78], [0.05, 0.96, 10.53], [9.55, 5.96, 6.23], [2.76, 14.6, 6.41], [1.54, 9.99, 8.63], [11.29, 0.44, 6.66], [6.21, 4.19, 12.23], [11.25, 10.78, 7.29], [3.71, 7.69, 11.79], [7.33, 13.89, 11.22]], "Se": [[6.04, 8.19, 12.84], [9.2, 8.59, 6.91], [7.07, 13.0, 1.53], [12.34, 9.61, 9.21], [4.52, 10.93, 3.05], [4.62, 5.66, 9.14], [3.72, 6.41, 3.31], [12.38, 0.78, 13.37], [6.86, 2.56, 2.24], [3.26, 2.78, 1.57], [0.78, 6.93, 5.5], [2.89, 4.14, 12.61], [10.3, 12.82, 12.02], [13.88, 10.76, 4.0], [8.11, 12.86, 9.02], [11.82, 10.05, 13.56], [5.62, 1.92, 13.37], [1.24, 1.03, 12.88], [2.49, 2.5, 5.99], [9.88, 2.72, 6.35], [0.72, 6.39, 10.13], [12.11, 5.66, 6.98], [5.05, 14.65, 10.11], [8.92, 9.53, 11.06], [13.86, 4.12, 12.34], [0.15, 13.98, 1.27], [10.96, 6.42, 0.08], [3.41, 12.92, 14.5], [2.09, 11.28, 6.41], [1.41, 13.82, 9.39], [10.54, 9.75, 3.53], [1.61, 2.83, 9.6], [11.58, 6.92, 11.27], [5.43, 9.66, 9.49], [1.42, 10.24, 1.19], [4.37, 8.42, 6.39], [7.62, 9.37, 1.65], [9.25, 6.08, 3.6], [7.54, 11.35, 5.0], [13.24, 2.0, 7.5], [14.29, 7.78, 13.32], [11.09, 3.35, 9.93], [8.81, 4.15, 12.56], [13.33, 12.67, 7.27], [9.5, 0.31, 3.7], [0.54, 14.05, 4.5], [9.0, 0.73, 14.61], [6.28, 11.77, 12.54], [5.74, 5.28, 14.67], [2.45, 9.9, 12.25], [14.58, 12.19, 13.0], [8.4, 6.21, 9.38], [7.28, 2.94, 9.38], [10.93, 12.67, 1.05], [6.55, 5.07, 6.19]], "Si": [[11.99, 7.85, 13.35], [13.72, 6.31, 11.69], [6.66, 4.98, 8.48], [5.34, 3.03, 0.68], [9.02, 4.18, 10.3], [8.7, 9.37, 4.81], [10.68, 14.04, 13.91], [9.15, 13.98, 1.74], [11.55, 3.54, 7.66], [1.13, 4.38, 11.18], [14.34, 14.35, 13.74], [6.78, 11.15, 2.84], [1.26, 12.28, 0.2], [6.68, 9.83, 11.38], [0.14, 12.13, 5.53]]}}, "density": {"method": "The volume that VASP's r²SCAN+rVV10 gave after the learned potential's quench.", "known_error": "It was about 4% under the measured density in 32 chalcogenide glasses and films.", "g_per_cm3": 4.42}, "thermal_conductivity": {"method": "Calculated by the harmonic theory of Allen and Feldman, in r²SCAN+rVV10 without spin, by our plane-wave PAW DFT code. That relaxed the cell's atoms again at its volume, to 0.003 eV/Å, and found its force constants by perturbation theory, at 300 eV and Γ. They were interpolated to 4×4×4 wavevectors, with the long-ranged forces of the Born charges. A mode's diffusivity sums its couplings to the others by the heat flux, and we gave that sum's delta function a Gaussian's standard deviation of 0.41 meV, which is four spacings of the lower half of the modes. The modes have Bose–Einstein statistics, and the structure is frozen at every temperature. Anharmonicity, the long free paths of sound waves, any electrons' heat and a film's interfaces are left out.", "known_error": "It usually reads low, and it failed its check on changes. For about 35 chalcogenide glasses and films at room temperature, it gave a median of about 0.75 of the measured value, and 0.6 to 1.15 for eight in ten. Most bulk selenides read about 0.7, as did Ge₂Sb₂Te₅, the best-measured film, while one laboratory's films and two Te-rich glasses mostly read high. It followed the changes among bulk Ge–Ga–Se glasses, but among like tellurides it did worse than assuming none. Other temperatures are unchecked, and many such glasses soften or crystallise below 600 K.", "cautions": ["Some of these results are doubtful; see the notes after them."], "at_300_k_w_per_m_k": 0.133, "along_x_y_and_z_at_300_k_w_per_m_k": [0.143, 0.124, 0.132], "by_temperature_w_per_m_k": {"100 K": 0.121, "150 K": 0.127, "200 K": 0.13, "250 K": 0.132, "300 K": 0.133, "400 K": 0.134, "500 K": 0.135, "600 K": 0.135}, "notes_on_the_results": {"cautions": ["In this cell, some interpolated modes away from Γ are imaginary, and are left out."]}}, "dielectric_response": {"method": "Perturbation theory in r²SCAN+rVV10 by our DFT code, on one shifted k-point, with the ions' part from the harmonic modes at Γ. One soft mode can dominate that part in a cell.", "known_error": "These weren't checked against measurements, and defect levels in a quenched cell's gap can inflate them. In 99 chalcogenide cells the electronic constant was a median 6% above that of a method in VASP, and the static one 9%. In this cell, the program warned that the k-points may be too few for this response.", "electronic_dielectric_constant": 8.04, "static_dielectric_constant": 16.5, "mean_born_charges_e": {"Sb": 1.72, "Se": -1.6, "Si": 2.41}}, "run_times": ["r²SCAN+rVV10 relaxation, perturbation theory with a field and Allen–Feldman sums in our DFT code (100 atoms): 1,044 s on 16 vCPUs (AMD EPYC)."]}